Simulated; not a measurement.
{"material": "amorphous SiO₂/largely crystalline HfO₂ with an oxide layer of Tb", "family": "dipole layers between amorphous silica and largely crystalline hafnia", "design": {"dopant": "Tb", "codopant": null, "share": 50}, "added_cations_1e14_per_cm2": {"Tb": 7.26}, "method": "Learned potentials made this structure. NEP89 quenched the two films, and PET-MAD relaxed them, and then, with every mass set to 25 u, melted the middle of the stack at 5000 K, held it at 3200 K for 4.5 ps, cooled it to 1400 K in 9 ps and then to 100 K, and relaxed it. r²SCAN in our DFT code at 500 eV (PAW, Γ point, dipole correction) then relaxed it for up to 12 steps, towards 0.12 eV/Å. Atoms tagged 0 stayed where the potentials put them, and those tagged 2 moved as one body. The undoped stacks' and crystalline oxides' values were calculated beforehand in our DFT code, with the same PAW files. A threshold shift is the vacuum step of a blank, which is the same stack with a layer of HfO₂, less this stack's. The learned potential is poor for open 4f shells, so it melted Y in place of Tb, and only the DFT relaxation tells the two apart. There Tb is trivalent, with its 4f electrons held in the core, so their levels are left out of the gap.", "check_against_measurements": "This method missed its check: for six elements, differences between mean shifts were 0.32 V off, where 0.25 was allowed and predicting no change gives 0.44. That supports a large change's direction, and not its size. The other quantities are unchecked. No measured shift was compared for Tb.", "limits": "There is no silicon channel, gate metal or fixed charge, and the layer was put at the interface by hand. The potentials have no explicit long-range electrostatics. PET-MAD's energies favour large dipoles more than r²SCAN's do, so it probably exaggerates differences between layers. The slab's free faces can set its gap. The melt's height is fixed by an assumed volume for each oxide, which the added thickness mostly repeats.", "note": "This is one small glass. Its step scatters from glass to glass by 0.6 to 1.2 V, depending on the layer, so only the mean of many is a prediction. A state's shares are as our DFT code divides it among the atoms, and another division would give other shares.", "caution": "Some of these results are doubtful; see the notes after them.", "zero_of_the_shifts": "The blank only adds HfO₂ to HfO₂, which should shift nothing, yet its vacuum step lies 0.26 ± 0.05 V from that of the stack with no layer, for an unknown cause. So the zero of these shifts is unsure by about that much, and those from the blank were mostly more negative than the measured ones.", "threshold_shift_of_all_cells_V": {"mean": -0.387, "standard_error": 0.08, "cells": 128, "mean_from_the_stack_with_no_layer": -0.123}, "r2SCAN": {"vacuum_step_hafnia_less_silica_eV": -1.226, "slab_gap_eV": 4.266, "highest_filled_state_shares": {"O": 0.95, "Si": 0.0, "Hf": 0.05, "Tb": 0.0}, "lowest_empty_state_shares": {"O": 0.4, "Si": 0.0, "Hf": 0.6, "Tb": 0.0}, "threshold_shift_V": -0.363, "largest_force_left_eV_per_angstrom": 0.119, "dopants": {"Tb": {"effective_coordination_number": 5.28, "oxygen_bond_angstrom": 2.273, "share_of_its_oxygens_on_Si": 0.58, "share_of_its_oxygens_on_Hf": 0.58}}, "Si_O_Si_bridges": 39, "oxygens_on_one_Si": 18, "O_O_bonds": 0}, "structure_from_the_learned_potentials": {"cell_angstrom": [10.5, 10.5, 28.0], "elements": "O Si O O Si O O O O O O O Si Si O O Si Si O O Si O O O O O O Si Si O Si Si O Si Si Si O Si O O O Si Si O O O O O Si Si O O Si Si O O O O O O Si O O O O Si O O O O Si O O O O Hf O O Hf O O O O O O O Hf O O O O O O Hf O O O O Hf O O O Hf Hf O O Hf Hf O O O O O O O O Hf O Hf O Hf Hf O Hf O Hf O Hf O Hf Hf O Hf O O Hf O Hf Hf O O Hf O Hf O Tb Tb Tb O O Tb O O Tb O O Tb O O O Tb Tb O O", "tags": "11101010001001110000010010011111101100010101111100010010000101001011001012222211221111222121212211221211112221111112122212222121211121212221121111111111111111111111", "positions_angstrom": [[10.443, 1.563, 10.368], [2.147, 6.597, 10.903], [8.329, 2.183, 11.878], [10.174, 3.996, 5.195], [5.569, 3.084, 11.172], [6.128, 1.006, 5.673], [5.788, 1.714, 10.23], [4.032, 7.667, 8.296], [0.287, 7.834, 7.511], [8.171, 8.088, 7.861], [4.389, 3.902, 10.399], [9.475, 1.37, 5.586], [5.433, 10.312, 6.567], [3.104, 4.107, 9.455], [9.794, 8.233, 9.862], [8.776, 10.239, 11.395], [9.619, 8.668, 8.261], [2.504, 10.096, 6.829], [2.319, 4.42, 5.574], [2.261, 8.677, 6.027], [0.765, 8.012, 5.967], [6.704, 7.136, 9.769], [1.303, 0.606, 6.456], [10.314, 9.224, 5.356], [8.511, 3.967, 14.065], [5.412, 8.695, 6.25], [7.575, 3.194, 5.497], [0.347, 6.901, 15.997], [9.651, 9.914, 12.714], [5.18, 2.31, 12.546], [3.542, 6.341, 13.596], [8.903, 1.207, 10.745], [10.144, 4.086, 9.825], [4.936, 7.294, 6.992], [6.02, 7.948, 14.278], [0.676, 2.983, 10.6], [6.409, 2.52, 7.799], [6.594, 1.3, 8.861], [6.242, 6.45, 7.439], [2.076, 2.894, 9.802], [8.523, 5.543, 8.419], [9.796, 7.416, 11.285], [10.264, 0.127, 6.24], [8.104, 1.163, 9.346], [3.436, 10.17, 13.703], [9.825, 8.324, 12.622], [5.206, 8.558, 15.5], [3.239, 4.895, 14.208], [9.132, 2.937, 5.904], [0.816, 5.0, 5.827], [6.099, 10.469, 8.05], [2.275, 8.034, 10.234], [6.217, 2.586, 6.174], [9.75, 4.507, 8.293], [2.315, 5.45, 9.81], [9.269, 3.171, 7.508], [0.504, 5.069, 7.425], [4.152, 6.164, 6.116], [0.719, 6.55, 5.263], [3.39, 6.348, 11.948], [3.755, 4.588, 6.346], [7.545, 7.496, 14.738], [2.544, 9.824, 8.421], [3.454, 4.271, 7.91], [4.39, 9.491, 10.373], [7.463, 6.754, 8.432], [6.622, 4.305, 11.457], [8.541, 6.417, 11.572], [3.888, 0.28, 6.426], [4.923, 3.544, 5.848], [3.4, 8.784, 9.334], [9.679, 10.195, 7.703], [2.097, 8.75, 18.198], [3.159, 3.353, 20.785], [0.434, 3.344, 20.98], [4.564, 8.594, 21.275], [3.192, 1.596, 22.736], [8.443, 1.596, 22.736], [2.714, 3.441, 18.568], [4.245, 5.094, 19.086], [0.427, 6.841, 20.984], [8.437, 5.095, 22.75], [9.105, 5.084, 19.019], [6.844, 6.52, 17.526], [9.053, 3.014, 16.772], [1.81, 1.512, 18.633], [9.81, 5.091, 21.275], [3.187, 5.093, 22.745], [0.753, 1.589, 22.794], [6.144, 8.735, 12.859], [3.151, 6.838, 20.788], [2.74, 2.395, 14.124], [8.401, 6.839, 20.79], [5.685, 8.479, 17.636], [8.41, 3.355, 20.789], [0.434, 10.339, 20.976], [6.547, 3.693, 18.051], [4.386, 8.602, 19.221], [1.901, 3.344, 22.367], [8.44, 8.592, 22.74], [9.541, 0.05, 16.835], [5.999, 8.599, 22.805], [5.319, 5.133, 17.314], [1.832, 0.707, 14.216], [4.212, 6.946, 17.211], [0.165, 1.91, 14.966], [4.563, 5.095, 21.274], [7.152, 3.347, 22.372], [5.68, 10.344, 20.983], [7.155, 1.301, 18.559], [9.666, 1.56, 19.04], [1.717, 5.102, 18.968], [9.662, 8.592, 19.141], [4.606, 10.347, 17.333], [7.1, 8.592, 19.106], [0.749, 8.592, 22.8], [5.558, 1.772, 17.486], [6.003, 1.595, 22.797], [9.815, 8.59, 21.272], [5.996, 5.095, 22.804], [8.424, 10.22, 18.62], [4.569, 1.597, 21.271], [3.188, 8.592, 22.742], [7.147, 6.844, 22.375], [5.684, 3.348, 20.982], [8.373, 3.185, 18.648], [5.677, 6.847, 20.989], [3.072, 10.392, 18.714], [3.158, 10.342, 20.787], [2.729, 6.783, 18.67], [8.44, 7.012, 18.744], [8.742, 10.254, 14.062], [1.9, 10.339, 22.367], [10.422, 5.698, 15.01], [8.41, 10.342, 20.788], [0.442, 1.623, 17.074], [0.746, 5.091, 22.801], [9.82, 1.591, 21.27], [7.15, 10.344, 22.369], [4.306, 1.717, 19.143], [1.886, 0.262, 16.201], [1.896, 6.839, 22.371], [5.194, 6.594, 13.708], [8.904, 8.995, 15.63], [6.24, 1.836, 15.569], [1.207, 3.892, 14.635], [8.899, 4.257, 11.994], [8.152, 5.419, 15.603], [4.174, 3.348, 16.962], [1.47, 3.352, 16.847], [4.732, 3.211, 14.556], [7.396, 9.425, 16.864], [6.046, 4.787, 15.484], [6.306, 6.572, 11.625], [9.377, 7.084, 16.823], [0.588, 3.52, 12.12], [8.404, 1.968, 14.846], [0.63, 6.482, 11.46], [0.545, 0.161, 12.791], [1.694, 6.666, 16.791], [4.896, 10.452, 12.185], [2.85, 8.659, 15.896], [0.361, 8.415, 15.364], [2.642, 7.465, 14.195]]}, "structure_after_r2SCAN": {"cell_angstrom": [10.5, 10.5, 28.0], "elements": "O Si O O Si O O O O O O O Si Si O O Si Si O O Si O O O O O O Si Si O Si Si O Si Si Si O Si O O O Si Si O O O O O Si Si O O Si Si O O O O O O Si O O O O Si O O O O Si O O O O Hf O O Hf O O O O O O O Hf O O O O O O Hf O O O O Hf O O O Hf Hf O O Hf Hf O O O O O O O O Hf O Hf O Hf Hf O Hf O Hf O Hf O Hf Hf O Hf O O Hf O Hf Hf O O Hf O Hf O Tb Tb Tb O O Tb O O Tb O O Tb O O O Tb Tb O O", "tags": "11101010001001110000010010011111101100010101111100010010000101001011001012222211221111222121212211221211112221111112122212222121211121212221121111111111111111111111", "positions_angstrom": [[10.454, 1.564, 10.341], [2.131, 6.593, 10.904], [8.337, 2.235, 11.833], [10.174, 3.996, 5.195], [5.586, 3.103, 11.177], [6.128, 1.006, 5.673], [5.799, 1.744, 10.222], [4.032, 7.667, 8.296], [0.287, 7.834, 7.511], [8.171, 8.088, 7.861], [4.41, 3.924, 10.399], [9.475, 1.37, 5.586], [5.433, 10.312, 6.567], [3.119, 4.106, 9.458], [9.794, 8.259, 9.867], [8.791, 10.276, 11.419], [9.619, 8.668, 8.261], [2.504, 10.096, 6.829], [2.319, 4.42, 5.574], [2.261, 8.677, 6.027], [0.765, 8.012, 5.967], [6.701, 7.162, 9.754], [1.303, 0.606, 6.456], [10.314, 9.224, 5.356], [8.581, 4.005, 14.093], [5.412, 8.695, 6.25], [7.575, 3.194, 5.497], [0.379, 7.009, 16.004], [9.679, 9.962, 12.73], [5.176, 2.322, 12.542], [3.537, 6.388, 13.608], [8.913, 1.228, 10.731], [10.167, 4.088, 9.812], [4.936, 7.294, 6.992], [6.042, 7.992, 14.298], [0.694, 2.977, 10.589], [6.409, 2.52, 7.799], [6.594, 1.3, 8.861], [6.242, 6.45, 7.439], [2.1, 2.886, 9.798], [8.523, 5.543, 8.419], [9.798, 7.456, 11.295], [10.264, 0.127, 6.24], [8.103, 1.142, 9.339], [3.408, 10.184, 13.784], [9.901, 8.377, 12.62], [5.252, 8.624, 15.523], [3.257, 4.943, 14.232], [9.132, 2.937, 5.904], [0.816, 5.0, 5.827], [6.099, 10.469, 8.05], [2.251, 8.02, 10.216], [6.217, 2.586, 6.174], [9.75, 4.507, 8.293], [2.324, 5.44, 9.828], [9.269, 3.171, 7.508], [0.504, 5.069, 7.425], [4.152, 6.164, 6.116], [0.719, 6.55, 5.263], [3.366, 6.371, 11.966], [3.755, 4.588, 6.346], [7.563, 7.546, 14.756], [2.544, 9.824, 8.421], [3.454, 4.271, 7.91], [4.369, 9.47, 10.388], [7.463, 6.754, 8.432], [6.623, 4.331, 11.491], [8.526, 6.486, 11.6], [3.888, 0.28, 6.426], [4.923, 3.544, 5.848], [3.386, 8.775, 9.334], [9.679, 10.195, 7.703], [2.112, 8.825, 18.251], [3.18, 3.428, 20.811], [0.455, 3.419, 21.006], [4.585, 8.669, 21.301], [3.213, 1.671, 22.762], [8.464, 1.671, 22.762], [2.752, 3.515, 18.611], [4.28, 5.165, 19.106], [0.448, 6.916, 21.01], [8.458, 5.17, 22.776], [9.114, 5.162, 19.04], [6.865, 6.582, 17.566], [9.063, 3.131, 16.799], [1.842, 1.584, 18.694], [9.831, 5.166, 21.301], [3.208, 5.168, 22.771], [0.774, 1.664, 22.82], [6.145, 8.793, 12.884], [3.172, 6.914, 20.814], [2.761, 2.443, 14.188], [8.422, 6.914, 20.816], [5.713, 8.542, 17.665], [8.431, 3.43, 20.815], [0.455, 10.414, 21.002], [6.569, 3.774, 18.061], [4.41, 8.667, 19.244], [1.922, 3.419, 22.393], [8.461, 8.667, 22.766], [9.54, 0.152, 16.837], [6.02, 8.674, 22.831], [5.333, 5.206, 17.318], [1.826, 0.78, 14.279], [4.234, 7.024, 17.228], [0.197, 1.976, 15.035], [4.584, 5.17, 21.3], [7.173, 3.422, 22.398], [5.701, 10.419, 21.009], [7.181, 1.385, 18.59], [9.691, 1.641, 19.057], [1.76, 5.179, 19.0], [9.681, 8.676, 19.161], [4.638, 10.412, 17.362], [7.122, 8.669, 19.139], [0.77, 8.667, 22.826], [5.582, 1.848, 17.519], [6.024, 1.67, 22.823], [9.836, 8.665, 21.298], [6.017, 5.17, 22.83], [8.444, 10.3, 18.639], [4.59, 1.672, 21.297], [3.209, 8.667, 22.768], [7.168, 6.919, 22.401], [5.706, 3.423, 21.008], [8.381, 3.262, 18.678], [5.698, 6.922, 21.015], [3.098, 10.459, 18.74], [3.179, 10.418, 20.813], [2.759, 6.866, 18.695], [8.465, 7.093, 18.768], [8.767, 10.293, 14.078], [1.921, 10.414, 22.393], [10.442, 5.807, 15.022], [8.431, 10.417, 20.814], [0.476, 1.686, 17.144], [0.767, 5.166, 22.827], [9.841, 1.666, 21.296], [7.171, 10.419, 22.395], [4.338, 1.79, 19.171], [1.912, 0.341, 16.27], [1.917, 6.914, 22.397], [5.186, 6.658, 13.73], [8.918, 9.061, 15.661], [6.264, 1.896, 15.606], [1.223, 3.969, 14.715], [8.953, 4.309, 12.009], [8.196, 5.452, 15.669], [4.193, 3.414, 16.982], [1.482, 3.426, 16.913], [4.768, 3.261, 14.558], [7.421, 9.497, 16.9], [6.066, 4.862, 15.496], [6.292, 6.59, 11.624], [9.409, 7.181, 16.844], [0.618, 3.517, 12.108], [8.436, 2.005, 14.899], [0.604, 6.471, 11.442], [0.55, 0.251, 12.825], [1.714, 6.754, 16.813], [4.852, 10.464, 12.212], [2.906, 8.746, 15.904], [0.386, 8.527, 15.387], [2.629, 7.5, 14.217]]}, "notes_on_the_results": {"known_limit": "Where our DFT code holds a lanthanide's 4f shell in the core, it uses pslibrary's PAW files with an added f projector. That projector was set by agreement with VASP, so a repeat in VASP isn't wholly independent. "}, "run_times": ["melt and quench of 2 cells with the learned potential PET-MAD, 64 runs (164 atoms): 2,140 to 5,360 s each on 4 vCPUs (AMD EPYC, Intel Xeon).", "r²SCAN relaxation in our DFT code, 128 runs (164 atoms): 125 to 1,209 s each on 16 vCPUs (AMD EPYC, Intel Xeon).", "HSE06 single point in our DFT code, 4 runs (164 atoms): 485 to 1,834 s each on 16 vCPUs (AMD EPYC, Intel Xeon)."]}